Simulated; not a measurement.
{"formula": "C6H4ClNO3", "space_group": "P2_1/c", "property": "orbital make-up of the electronic states", "method": {"name": "r²SCAN+rVV10, with Löwdin's projections of the states", "program": "our DFT code", "known_error": "In our tests on 61 crystals, our DFT code and VASP agreed within 0.05 eV on a centre and 1 point on a share nine times in ten, but another choice of orbitals often changes a share by 10 to 60% of itself, and typically moves a centre by 0.1 eV, or by 0.3 for an early metal's d and 0.7 for a metal's p."}, "notes": ["Our DFT code projects the states on free atoms' orbitals, made orthogonal by Löwdin's method, and our own script averages over energy, so counts and shares are approximate.", "A shell's centre is the mean energy of the middle 80% of its filled states, over all its element's atoms, and its marks are the means around their 10% and 90% points. Its count includes its share of the bonds, so a formally empty shell has one too.", "Energies are from the valence-band top, and states are counted down to −12 eV. A shell may have gaps between its marks, so its centre is a mean and needn't be a level. Weight in a distant band can pull a mark far out, and the centre too.", "The shares of the highest filled and the lowest empty state are means over any states that are degenerate with them. Those within 0.3 eV can differ, since a flatter band nearby can outweigh that state.", "The rest of the states lies in shells that aren't named, such as most elements' outer s, or in no orbital, as between the atoms.", "The remaining notes are on the crystal's structure and ground state.", "In a crystal of molecules, the gap in r²SCAN+rVV10 was typically 35 to 45% narrower than by G₀W₀ in our tests."], "caution": "Some of these results are doubtful; see the notes after them.", "values": {"filled_shells": {"C 2p": {"electrons_per_atom": 2.4, "centre_eV": -5.74, "lower_mark_eV": -10.4, "upper_mark_eV": -1.5}, "H 1s": {"electrons_per_atom": 0.6, "centre_eV": -7.17, "lower_mark_eV": -11.3, "upper_mark_eV": -4.0}, "O 2p": {"electrons_per_atom": 4.7, "centre_eV": -3.8, "lower_mark_eV": -8.0, "upper_mark_eV": -1.0}, "N 2p": {"electrons_per_atom": 3.6, "centre_eV": -6.61, "lower_mark_eV": -11.5, "upper_mark_eV": -1.8}, "Cl 3p": {"electrons_per_atom": 5.0, "centre_eV": -3.28, "lower_mark_eV": -6.7, "upper_mark_eV": -1.3}}, "shares_within_0.3_eV_of_the_valence_band_top_percent": {"C 2p": 52, "O 2p": 27, "Cl 3p": 14, "N 2p": 6, "the rest": 1}, "shares_within_0.3_eV_of_the_conduction_band_bottom_percent": {"C 2p": 72, "N 2p": 13, "O 2p": 7, "Cl 3p": 1, "the rest": 6}, "shares_of_the_highest_filled_state_percent": {"C 2p": 50, "O 2p": 29, "Cl 3p": 15, "N 2p": 5, "the rest": 1}, "shares_of_the_lowest_empty_state_percent": {"C 2p": 72, "N 2p": 13, "O 2p": 8, "Cl 3p": 1, "the rest": 6}}, "structure": {"cell": {"a": 5.239, "b": 10.604, "c": 11.501, "beta": 101.56}, "sites": [["C", "4e", 0.0571, 0.189, 0.0525], ["C", "4e", 0.0621, 0.6435, 0.8221], ["C", "4e", 0.0759, 0.1838, 0.5963], ["C", "4e", 0.2262, 0.7274, 0.7769], ["C", "4e", 0.249, 0.6513, 0.3194], ["C", "4e", 0.3781, 0.6792, 0.6916], ["H", "4e", 0.0506, 0.5465, 0.7922], ["H", "4e", 0.1376, 0.5227, 0.4329], ["H", "4e", 0.3741, 0.2253, 0.9012], ["H", "4e", 0.3779, 0.5816, 0.2935], ["O", "4e", 0.1756, 0.1454, 0.9774], ["O", "4e", 0.3713, 0.5689, 0.6609], ["O", "4e", 0.4784, 0.2339, 0.3479], ["N", "4e", 0.1129, 0.614, 0.4009], ["Cl", "4e", 0.2765, 0.0825, 0.5402]], "relaxed_in": "r²SCAN+rVV10", "starting_structure": "a measured one from the Crystallography Open Database"}, "ground_state": {"method": "r²SCAN+rVV10", "program": "our DFT code", "energy_above_hull_meV_per_atom": 218, "magnetic_order": "none"}, "notes_on_the_results": {"notes": ["What a shell has below the lowest energy that is counted, as in the 2s bands of N, O and F, is left out, so its count can be short. That limit may run through a band here, so the marks and centres of C 2p, H 1s and N 2p may depend on it.", "The remaining notes are on the crystal's structure and ground state.", "Its volume ends 7% smaller than in the measured structure from which it began. The calculation leaves out thermal and zero-point expansion."]}, "run_times": {"this_property": ["Our DFT code, r²SCAN+rVV10 single point with density of states (60 atoms, 45 k-points, 330-point k-mesh for the density of states): 3.6 min on 16 vCPUs (Intel Xeon)."]}}